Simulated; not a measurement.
{"material": "amorphous SiO₂/largely crystalline HfO₂ with an oxide layer of 75% Ce and 25% Al", "family": "dipole layers between amorphous silica and largely crystalline hafnia", "design": {"dopant": "Al", "codopant": "Ce", "share": 75}, "added_cations_1e14_per_cm2": {"Al": 1.81, "Ce": 5.44}, "method": "Learned potentials made this structure. NEP89 quenched the two films, and PET-MAD relaxed them, and then, with every mass set to 25 u, melted the middle of the stack at 5000 K, held it at 3200 K for 4.5 ps, cooled it to 1400 K in 9 ps and then to 100 K, and relaxed it. r²SCAN at 500 eV (PAW, Γ point, dipole correction) then relaxed it for up to 12 steps, towards 0.12 eV/Å. Atoms tagged 0 stayed where the potentials put them, and those tagged 2 moved as one body. The undoped stacks' and crystalline oxides' values were calculated beforehand in the DFT code, with the same PAW files. A threshold shift is the vacuum step of a blank, which is the same stack with a layer of HfO₂, less this stack's.", "check_against_measurements": "This method missed its check: for six elements, differences between mean shifts were 0.32 V off, where 0.25 was allowed and predicting no change gives 0.44. That supports a large change's direction, and not its size. The other quantities are unchecked. Measured with Al alone, in other stacks: +40 mV for each 10¹⁴/cm² (Suarez-Segovia et al., IEEE Electron Device Letters), and +0.12 V for 0.56 nm of its oxide (Zheng et al., IEEE Transactions on Electron Devices, 2022). No measured shift was compared for Ce.", "limits": "There is no silicon channel, gate metal or fixed charge, and the layer was put at the interface by hand. The potentials have no explicit long-range electrostatics. PET-MAD's energies favour large dipoles more than r²SCAN's do, so it probably exaggerates differences between layers. The slab's free faces can set its gap. The melt's height is fixed by an assumed volume for each oxide, which the added thickness mostly repeats.", "note": "This is one small glass. Its step scatters from glass to glass by 0.6 to 1.2 V, depending on the layer, so only the mean of many is a prediction. A state's shares are as the DFT code divides it among the atoms, and another division would give other shares.", "zero_of_the_shifts": "The blank only adds HfO₂ to HfO₂, which should shift nothing, yet its vacuum step lies 0.26 ± 0.05 V from that of the stack with no layer, for an unknown cause. So the zero of these shifts is unsure by about that much, and those from the blank were mostly more negative than the measured ones.", "threshold_shift_of_all_cells_V": {"mean": -0.369, "standard_error": 0.062, "cells": 121, "mean_from_the_stack_with_no_layer": -0.102}, "r2SCAN": {"vacuum_step_hafnia_less_silica_eV": -1.166, "slab_gap_eV": 1.259, "highest_filled_state_shares": {"O": 0.95, "Si": 0.0, "Hf": 0.05, "Ce": 0.0, "Al": 0.0}, "lowest_empty_state_shares": {"O": 0.04, "Si": 0.0, "Hf": 0.0, "Ce": 0.96, "Al": 0.0}, "threshold_shift_V": -0.456, "largest_force_left_eV_per_angstrom": 0.222, "dopants": {"Al": {"effective_coordination_number": 3.94, "oxygen_bond_angstrom": 1.776, "share_of_its_oxygens_on_Si": 0.25, "share_of_its_oxygens_on_Hf": 0.5}, "Ce": {"effective_coordination_number": 5.15, "oxygen_bond_angstrom": 2.234, "share_of_its_oxygens_on_Si": 0.35, "share_of_its_oxygens_on_Hf": 0.58}}, "Si_O_Si_bridges": 41, "oxygens_on_one_Si": 14, "O_O_bonds": 0}, "structure_from_the_learned_potentials": {"cell_angstrom": [10.5, 10.5, 29.0], "elements": "O Si O Si O O O Si Si Si Si O O O O O O O Si O O O O O O O O Si Si O O O Si Si Si Si O O O O O Si O Si Si O O Si O O O Si Si Si O O Si O O O O O O O O O O Si Si O O Si O O O O Hf O Hf O Hf O O O O O O O Hf O O O O Hf O Hf Hf Hf Hf Hf O O O O O O O O Hf Hf O O O O O O O O Hf Hf O O Hf O Hf O O Hf O Hf O Hf O O Hf O Hf O Hf Hf O Hf O O O Ce O Ce O O O O Ce O O Al Al O Ce O O O O Ce O Ce O", "tags": "11100011011101111000110011011101001011001111000111100000000100000100000112211211111112122112122122112222121111211122211212222222211211212212112211111111111111111111111", "positions_angstrom": [[8.689, 3.87, 11.495], [1.446, 5.567, 15.376], [6.873, 2.584, 9.919], [8.991, 2.382, 6.241], [5.299, 9.043, 7.141], [9.316, 6.219, 5.155], [1.975, 6.483, 14.131], [8.568, 0.334, 11.306], [4.609, 7.704, 7.724], [2.174, 4.802, 11.318], [4.603, 0.093, 13.87], [3.073, 1.797, 10.472], [9.418, 9.768, 7.503], [7.842, 1.546, 12.121], [6.935, 5.595, 9.504], [0.624, 5.047, 11.839], [4.384, 5.137, 9.418], [3.86, 3.095, 8.029], [1.38, 1.75, 6.6], [6.755, 5.609, 5.148], [1.709, 6.625, 16.594], [4.914, 7.625, 9.302], [10.026, 8.776, 5.154], [5.055, 3.831, 5.889], [8.901, 8.091, 14.121], [8.721, 0.809, 9.748], [8.08, 2.36, 7.595], [5.487, 6.215, 9.921], [9.571, 5.18, 11.277], [9.085, 6.458, 12.147], [10.437, 7.407, 7.353], [7.784, 9.446, 11.477], [5.292, 5.45, 5.822], [2.692, 6.386, 6.172], [2.603, 0.798, 9.302], [8.342, 5.941, 8.781], [5.732, 6.557, 11.496], [9.598, 5.497, 9.681], [0.071, 2.704, 6.514], [8.96, 0.892, 5.537], [3.128, 6.008, 11.703], [3.001, 1.989, 12.07], [2.024, 4.343, 9.751], [0.572, 9.458, 10.901], [9.948, 10.167, 6.005], [8.339, 5.241, 7.34], [8.464, 3.611, 5.322], [7.558, 1.528, 8.882], [10.131, 0.038, 11.719], [0.981, 8.406, 12.048], [2.945, 3.623, 12.219], [4.161, 2.634, 6.507], [5.199, 0.071, 7.656], [8.218, 5.172, 5.721], [0.951, 0.298, 6.002], [2.693, 2.35, 5.835], [10.4, 7.28, 5.722], [2.547, 5.174, 7.266], [3.906, 0.121, 8.634], [10.264, 8.638, 9.774], [8.208, 7.57, 8.622], [5.4, 6.366, 7.188], [3.919, 6.022, 5.138], [6.625, 0.3, 8.363], [1.715, 1.569, 8.164], [1.654, 1.483, 12.783], [4.995, 1.237, 6.529], [9.597, 8.398, 8.353], [3.162, 4.442, 8.593], [3.12, 7.67, 7.066], [1.366, 6.71, 5.321], [7.314, 2.974, 11.464], [2.141, 9.475, 16.923], [1.81, 9.703, 23.858], [1.811, 6.205, 23.862], [2.681, 7.414, 19.129], [4.669, 4.52, 19.212], [1.808, 2.702, 23.858], [2.655, 8.225, 15.499], [0.187, 9.791, 20.245], [4.391, 0.873, 19.566], [5.537, 9.424, 13.309], [7.338, 1.338, 16.642], [5.178, 6.19, 20.183], [5.472, 7.908, 18.065], [4.215, 4.455, 21.848], [3.158, 9.897, 14.338], [9.465, 4.46, 21.847], [2.961, 7.954, 23.433], [5.527, 9.79, 20.298], [4.339, 7.281, 15.572], [9.468, 7.953, 21.849], [1.064, 1.876, 16.181], [2.958, 0.953, 23.43], [6.736, 0.956, 22.045], [1.3, 6.28, 18.57], [0.375, 9.703, 22.328], [5.626, 6.204, 22.332], [4.46, 8.125, 19.718], [9.071, 7.756, 19.783], [9.462, 0.959, 21.846], [1.49, 4.455, 22.044], [9.501, 9.707, 23.796], [9.499, 2.707, 23.798], [6.367, 6.459, 14.189], [9.503, 6.205, 23.804], [5.264, 0.806, 15.174], [8.388, 2.556, 18.966], [1.519, 10.087, 18.686], [9.304, 4.277, 19.711], [6.74, 4.456, 22.042], [9.527, 0.332, 15.279], [0.044, 2.727, 20.256], [8.168, 6.012, 19.622], [4.211, 0.954, 21.848], [7.062, 6.204, 23.861], [4.252, 9.706, 23.806], [2.614, 4.595, 18.717], [0.099, 7.233, 13.356], [8.207, 0.955, 23.43], [0.679, 8.66, 14.824], [4.252, 6.202, 23.801], [8.211, 7.954, 23.432], [1.495, 7.954, 22.042], [2.958, 4.452, 23.432], [7.059, 2.707, 23.859], [6.742, 7.953, 22.044], [5.622, 2.706, 22.332], [7.061, 9.703, 23.859], [9.13, 0.752, 19.806], [4.785, 3.966, 14.755], [5.623, 9.704, 22.333], [5.132, 0.318, 17.892], [8.192, 6.723, 16.603], [0.372, 2.705, 22.329], [0.166, 6.092, 20.214], [8.209, 4.455, 23.432], [1.486, 0.954, 22.041], [2.338, 3.003, 17.398], [0.374, 6.206, 22.332], [4.267, 2.941, 17.538], [6.064, 6.969, 16.507], [4.217, 7.96, 21.851], [4.249, 2.704, 23.8], [8.191, 3.863, 16.002], [1.017, 0.431, 14.473], [10.127, 0.496, 18.072], [7.043, 7.965, 12.822], [8.177, 9.532, 19.475], [4.256, 1.278, 12.794], [3.101, 9.776, 19.815], [1.771, 10.155, 10.088], [5.959, 3.167, 16.143], [10.17, 4.691, 17.8], [2.399, 1.428, 18.723], [6.128, 0.023, 16.528], [9.138, 5.282, 16.391], [6.942, 9.009, 16.114], [9.128, 8.77, 16.182], [10.322, 5.606, 15.073], [6.14, 3.749, 12.223], [10.34, 7.864, 18.203], [5.238, 2.771, 20.077], [9.323, 2.078, 16.757], [2.096, 4.189, 15.748], [4.764, 5.257, 13.084], [5.724, 5.11, 17.528]]}, "structure_after_r2SCAN": {"cell_angstrom": [10.5, 10.5, 29.0], "elements": "O Si O Si O O O Si Si Si Si O O O O O O O Si O O O O O O O O Si Si O O O Si Si Si Si O O O O O Si O Si Si O O Si O O O Si Si Si O O Si O O O O O O O O O O Si Si O O Si O O O O Hf O Hf O Hf O O O O O O O Hf O O O O Hf O Hf Hf Hf Hf Hf O O O O O O O O Hf Hf O O O O O O O O Hf Hf O O Hf O Hf O O Hf O Hf O Hf O O Hf O Hf O Hf Hf O Hf O O O Ce O Ce O O O O Ce O O Al Al O Ce O O O O Ce O Ce O", "tags": "11100011011101111000110011011101001011001111000111100000000100000100000112211211111112122112122122112222121111211122211212222222211211212212112211111111111111111111111", "positions_angstrom": [[8.709, 3.798, 11.502], [1.26, 5.476, 15.357], [6.873, 2.559, 9.93], [8.991, 2.382, 6.241], [5.299, 9.043, 7.141], [9.316, 6.219, 5.155], [1.827, 6.341, 14.094], [8.592, 0.29, 11.269], [4.609, 7.704, 7.724], [2.182, 4.728, 11.361], [4.529, -0.082, 13.793], [2.993, 1.748, 10.506], [9.418, 9.768, 7.503], [7.857, 1.48, 12.117], [6.942, 5.601, 9.525], [0.614, 5.032, 11.829], [4.386, 5.124, 9.413], [3.86, 3.095, 8.029], [1.38, 1.75, 6.6], [6.755, 5.609, 5.148], [1.453, 6.644, 16.5], [4.916, 7.606, 9.309], [10.026, 8.776, 5.154], [5.055, 3.831, 5.889], [8.841, 8.017, 14.018], [8.742, 0.812, 9.729], [8.08, 2.36, 7.595], [5.478, 6.188, 9.93], [9.565, 5.116, 11.236], [9.04, 6.405, 12.066], [10.437, 7.407, 7.353], [7.793, 9.404, 11.399], [5.292, 5.45, 5.822], [2.692, 6.386, 6.172], [2.587, 0.771, 9.294], [8.342, 5.941, 8.781], [5.696, 6.461, 11.522], [9.6, 5.436, 9.648], [0.071, 2.704, 6.514], [8.96, 0.892, 5.537], [3.166, 5.893, 11.792], [2.94, 1.889, 12.108], [2.047, 4.318, 9.778], [0.59, 9.406, 10.877], [9.948, 10.167, 6.005], [8.339, 5.241, 7.34], [8.464, 3.611, 5.322], [7.563, 1.522, 8.877], [10.147, -0.022, 11.677], [1.008, 8.302, 11.97], [2.865, 3.518, 12.29], [4.161, 2.634, 6.507], [5.199, 0.071, 7.656], [8.218, 5.172, 5.721], [0.951, 0.298, 6.002], [2.693, 2.35, 5.835], [10.4, 7.28, 5.722], [2.547, 5.174, 7.266], [3.906, 0.121, 8.634], [10.263, 8.592, 9.768], [8.208, 7.57, 8.622], [5.4, 6.366, 7.188], [3.919, 6.022, 5.138], [6.625, 0.3, 8.363], [1.715, 1.569, 8.164], [1.646, 1.33, 12.888], [4.995, 1.237, 6.529], [9.597, 8.398, 8.353], [3.162, 4.442, 8.593], [3.12, 7.67, 7.066], [1.366, 6.71, 5.321], [7.322, 2.911, 11.477], [1.975, 9.623, 16.634], [1.581, 9.865, 23.693], [1.582, 6.367, 23.697], [2.273, 7.86, 18.832], [4.356, 4.662, 19.26], [1.579, 2.864, 23.693], [2.568, 8.087, 15.411], [-0.06, 9.86, 20.101], [4.082, 1.089, 19.451], [5.546, 9.345, 13.2], [7.244, 1.096, 16.506], [4.911, 6.432, 20.017], [4.93, 8.152, 17.675], [3.986, 4.617, 21.684], [3.108, 9.618, 14.133], [9.236, 4.622, 21.682], [2.732, 8.115, 23.269], [5.269, 9.938, 20.086], [4.147, 6.929, 15.352], [9.239, 8.114, 21.684], [0.799, 2.02, 16.19], [2.728, 1.115, 23.266], [6.507, 1.117, 21.88], [1.047, 6.436, 18.478], [0.146, 9.865, 22.164], [5.397, 6.366, 22.168], [4.182, 8.324, 19.524], [8.848, 7.877, 19.654], [9.233, 1.121, 21.681], [1.261, 4.617, 21.879], [9.272, 9.869, 23.632], [9.27, 2.869, 23.633], [6.316, 6.417, 14.223], [9.274, 6.366, 23.639], [5.004, 0.537, 15.209], [8.146, 2.626, 18.885], [1.3, 9.933, 18.545], [9.049, 4.351, 19.563], [6.511, 4.618, 21.878], [9.538, 0.246, 15.151], [-0.035, 2.972, 20.02], [7.959, 6.142, 19.435], [3.982, 1.116, 21.683], [6.833, 6.366, 23.696], [4.023, 9.868, 23.641], [2.317, 4.872, 18.855], [0.078, 7.167, 13.249], [7.978, 1.117, 23.265], [0.629, 8.575, 14.711], [4.023, 6.364, 23.637], [7.982, 8.116, 23.267], [1.266, 8.116, 21.877], [2.729, 4.614, 23.267], [6.83, 2.868, 23.694], [6.513, 8.115, 21.879], [5.393, 2.868, 22.167], [6.832, 9.865, 23.694], [8.905, 0.808, 19.621], [4.886, 3.748, 14.905], [5.394, 9.865, 22.168], [5.076, 0.769, 17.792], [8.017, 6.69, 16.529], [0.143, 2.867, 22.164], [-0.091, 6.316, 20.084], [7.98, 4.617, 23.267], [1.257, 1.116, 21.877], [1.821, 3.16, 17.663], [0.145, 6.368, 22.168], [3.786, 3.118, 17.77], [5.856, 6.892, 16.403], [3.988, 8.122, 21.686], [4.02, 2.866, 23.636], [7.893, 3.826, 16.093], [1.137, 0.373, 14.697], [9.959, 0.539, 17.945], [7.029, 7.894, 12.69], [7.918, 9.628, 19.301], [4.22, 1.165, 12.78], [2.867, 9.954, 19.759], [1.782, 10.085, 10.042], [5.646, 2.938, 16.522], [10.045, 4.755, 17.714], [2.114, 1.39, 18.58], [5.928, -0.138, 16.56], [8.922, 5.226, 16.305], [6.786, 8.892, 16.066], [8.978, 8.726, 16.022], [10.149, 5.46, 15.015], [6.147, 3.668, 12.257], [10.123, 8.062, 18.036], [5.056, 2.913, 20.013], [9.1, 2.012, 16.505], [1.992, 4.192, 15.88], [4.786, 5.144, 13.203], [5.481, 5.159, 17.568]]}, "run_times": ["melt and quench of 2 cells with the learned potential PET-MAD, 64 runs (167 atoms): 2,063 to 5,557 s each on 4 vCPUs (AMD EPYC, Intel Xeon).", "r²SCAN relaxation, 128 runs (167 atoms): 404 to 10,695 s each on 16 vCPUs (AMD EPYC, Intel Xeon).", "HSE06 single point, 3 runs (167 atoms): 471 to 1,102 s each on 16 vCPUs (AMD EPYC, Intel Xeon)."]}